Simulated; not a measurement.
{"formula": "La3Co4Ge4", "space_group": "C2/m", "property": "magnetic ground state among collinear orders", "method": {"name": "r²SCAN", "program": "dft", "known_error": "On metals of V to Ni other than oxides and halides in our tests, it told rightly whether a magnet has a net moment or is an antiferromagnet in 82 of 96, made strong magnets' net moments 14% too large on average, and gave moments to 13 of 22 that have no magnetic order. Its competing phases and elements may have used any of our builds. Put on one zero, their energies agreed within 0.13 meV per atom in nine of ten, but about one magnetic run in fifty ended in another state."}, "notes": ["The moments are spins alone, and a site's is that within a sphere whose radius is about 0.4 of its atom's shortest bond.", "A label such as La1 counts that element's sites, in the structure's order.", "r²SCAN puts the magnetic metals Cr, Fe and Co too low in energy beside many of their compounds, so one that has been made can seem unstable, most of all where that element is among its competing phases.", "Plain r²SCAN's moments in the antiferromagnetic metals that we tested were about right where the measured ones are large, but 1 to 2 μB too high where those are about 2 μB or less. Plain r²SCAN also gives moments, small or large, to many metals that have no magnetic order."], "caution": "Some of these results are doubtful; see the notes after them.", "values": {"magnetic_order": "antiferromagnetic", "kind_of_order_is_decided_in_this_method": true, "net_moment_μB_per_formula_unit": 0.0, "site_moments_μB": {"La1": [0.12, -0.12], "Co1": [1.4, -1.4], "Co2": [1.58, -1.58]}, "list_of_orders": [{"order": "spins opposed in none of the Co1–Co1 pairs at 3.00 Å, all of the Co1–Co2 pairs at 4.11 Å, all at 4.15 Å and all of the Co2–Co2 pairs at 4.78 Å", "energy_meV_per_magnetic_atom": -13.8}, {"order": "spins opposed in half of the Co1–Co1 pairs at 3.00 Å, half of the Co1–Co2 pairs at 4.11 Å, half at 4.15 Å and none of the Co2–Co2 pairs at 4.78 Å", "energy_meV_per_magnetic_atom": -7.6}, {"order": "spins opposed in half of the Co1–Co1 pairs at 3.00 Å, half of the Co1–Co2 pairs at 4.11 Å, half at 4.15 Å and all of the Co2–Co2 pairs at 4.78 Å", "energy_meV_per_magnetic_atom": -6.9}, {"order": "the ground state's order (spins opposed in half of the Co1–Co1 pairs at 3.00 Å, all of the Co1–Co2 pairs at 4.11 Å, half at 4.15 Å and none of the Co2–Co2 pairs at 4.78 Å)", "energy_meV_per_magnetic_atom": -0.5}, {"order": "spins opposed in none of the Co1–Co1 pairs at 3.00 Å, all of the Co1–Co2 pairs at 4.11 Å, all at 4.15 Å and none of the Co2–Co2 pairs at 4.78 Å", "energy_meV_per_magnetic_atom": 0}, {"order": "spins opposed in all of the Co1–Co1 pairs at 3.00 Å, all of the Co1–Co2 pairs at 4.11 Å, none at 4.15 Å and all of the Co2–Co2 pairs at 4.78 Å", "energy_meV_per_magnetic_atom": 21}]}, "structure": {"cell": {"a": 24.203, "b": 4.293, "c": 4.265, "beta": 99.23}, "sites": [["La", "2a", 0, 0, 0], ["La", "4i", 0.1541, 0, 0.6698], ["Co", "4i", 0.2486, 0, 0.269], ["Co", "4i", 0.4011, 0, 0.9273], ["Ge", "4i", 0.2987, 0, 0.8066], ["Ge", "4i", 0.4461, 0, 0.4605]], "relaxed_in": "r²SCAN", "starting_structure": "a calculated one from the Open Quantum Materials Database"}, "ground_state": {"method": "r²SCAN", "program": "dft", "energy_above_hull_meV_per_atom": 75}, "notes_on_the_results": {"notes": ["By their coarse meshes of k-points, the list's energies can be several meV off.", "The crystal's relaxation began in space group Immm with 11 atoms in the primitive cell, and didn't keep that symmetry.", "Another structure of this formula, one from Alexandria in space group I-43m, lies 35 meV per atom below the crystal.", "Spins are opposed in all of the Co1–Co1 pairs at 2.91 Å and in none at 3.15 Å.", "This is the lowest state found from 21 collinear starts. The list's distances and energies, per Co, are from rougher runs with fewer k-points, on the structure to which parallel spins first relaxed. With the two compared states relaxed and with the full k-points, this state lies 10.2 meV per Co below the state that parallel spins led to. The order that is lowest in the list was relaxed too, and ended clearly higher. Some spins of a parallel start turned over by themselves, so there is no relaxed parallel state to compare with. The list leaves out further states, from +3.7 up.", "The state that parallel spins led to gains 29 meV per Co by a distortion that changes the crystal's symmetry, to which an opposed order led, and the comparison allows for that."]}}